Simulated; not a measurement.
{"formula": "RbCoMnSe3", "space_group": "P2_1/m", "property": "relaxed structure and formation energy", "method": {"name": "r²SCAN", "program": "dft", "known_error": "On magnetic metals in our tests, it missed measured formation enthalpies by 0.08 eV per atom and volumes by 2% on average. Its competing phases and elements may have used any of our builds. Put on one zero, their energies agreed within 0.13 meV per atom in nine of ten, but about one magnetic run in fifty ended in another state."}, "notes": ["The hull is built from a list of measured and predicted phases of these elements, in the same method. Most of those were relaxed by a learned potential and then loosely by DFT, which in a few left the potential's cell as it was.", "In our tests the cohesive energies of 22 transition metals missed by 0.4 eV per atom on average, and a compound carries its elements' errors in proportion.", "A label such as Se1 counts that element's sites, in the structure's order.", "Our list of phases has no other structure of this formula, so none was compared.", "r²SCAN can give a metal moments that are too large, or that the real one lacks, and can choose the wrong order."], "caution": "Some of these results are doubtful; see the notes after them.", "values": {"formation_energy_eV_per_atom": -0.815, "energy_above_hull_meV_per_atom": 57, "cohesive_energy_eV_per_atom": 3.53, "band_gap_eV": 0.0, "states_at_fermi_level_per_eV_per_atom": 0.18, "unenhanced_sommerfeld_coefficient_mJ_per_K2_per_mol_of_atoms": 0.42, "density_g_per_cm3": 4.5, "volume_Å3_per_atom": 26.84, "magnetic_order": "antiferromagnetic", "kind_of_order_is_decided_in_this_method": true, "net_moment_μB_per_formula_unit": 0.0, "dimensions_of_bonding": 3, "is_polar": false, "nearest_neighbours_Å": {"Co–Se": 2.38, "Mn–Se": 2.52, "Rb–Se": 3.4}, "neighbours": {"Rb": "7 Se at 3.40 to 3.61 Å", "Co": "4 Se (1 at 2.38 and 3 at 2.40 Å) and 2 Co at 2.87 Å [CoSe₄ tetrahedron, angles 104 to 114°]", "Mn": "6 Se (5 at 2.52 to 2.64 and 1 at 3.48 Å) and 2 Mn at 3.49 Å", "Se1": "3 Mn (2 at 2.52 and 1 at 2.64 Å) and 2 Rb at 3.40 Å", "Se2": "3 Co (1 at 2.38 and 2 at 2.40 Å), 1 Mn at 3.48 Å and 2 Rb at 3.48 Å", "Se3": "1 Co at 2.40 Å, 2 Mn at 2.55 Å and 3 Rb (2 at 3.57 and 1 at 3.61 Å)"}, "shortest_distances_of_other_pairs_Å": {"Co–Mn": 3.57, "Rb–Rb": 3.77, "Rb–Co": 3.97}, "lowest_mixture_of_other_formulas": [{"formula": "Rb2Mn3Se4", "space_group": "Ibam", "share_of_atoms": 0.5, "formation_energy_eV_per_atom": -1.211, "structure_is_from": "the Materials Project"}, {"formula": "CoSe2", "space_group": "Pnnm", "share_of_atoms": 0.25, "formation_energy_eV_per_atom": -0.335, "structure_is_from": "the Materials Project"}, {"formula": "Rb2Co3Se4", "space_group": "Ibam", "share_of_atoms": 0.25, "formation_energy_eV_per_atom": -0.731, "structure_is_by_analogy": true}], "energy_above_that_mixture_meV_per_atom": 57}, "structure": {"cell": {"a": 9.012, "b": 3.768, "c": 11.104, "beta": 121.32}, "sites": [["Rb", "2e", 0.0286, 0.25, 0.2272], ["Co", "2e", 0.5185, 0.25, 0.6042], ["Mn", "2e", 0.4729, 0.25, 0.1192], ["Se", "2e", 0.3214, 0.25, 0.8424], ["Se", "2e", 0.6737, 0.25, 0.4842], ["Se", "2e", 0.7005, 0.25, 0.8565]], "relaxed_in": "r²SCAN", "before_relaxation": {"source": "a calculated one from the Open Quantum Materials Database", "space_group": "P2_1/m", "cell": {"a": 8.599, "b": 3.741, "c": 9.754, "beta": 115.3}, "sites": [["Rb", "2e", 0.0197, 0.25, 0.277], ["Co", "2e", 0.5225, 0.25, 0.6036], ["Mn", "2e", 0.4704, 0.25, 0.1632], ["Se", "2e", 0.3459, 0.25, 0.8732], ["Se", "2e", 0.6656, 0.25, 0.4403], ["Se", "2e", 0.7343, 0.25, 0.8513]]}}, "notes_on_the_results": {"notes": ["DFT reaches this structure both by itself and after a learned potential has taken the relaxation's first steps. No distortion of lower symmetry was looked for, except any that an order of spins or orbitals brings, so the crystal may be unstable against one.", "The states at the Fermi level are averaged over about 0.1 eV. Its bands overlap so little that this average may be what gives it most of them, so they and the Sommerfeld coefficient are only rough.", "The crystal's relaxation moved far from the starting structure.", "Through its 4 Se, Co shares edges with 2 Co and 2 Mn, and corners with 2 Co (Co–Se–Co 104°) and 1 Mn. Through its 6 Se, Mn shares edges with 2 Co and 4 Mn, and a corner with 1 Co. That count leaves out Rb.", "The formation energy is relative to bcc Rb, ferromagnetic fcc Co (lower in r²SCAN than its usual form), antiferromagnetic δ-Mn (lower in r²SCAN than its usual form) and trigonal Se.", "It has no gap, as the valence and conduction bands overlap, by at least 0.03 eV.", "Its bands, in r²SCAN, touch or overlap only slightly, and that functional can close a real gap."]}, "run_times": {"relaxation_and_ground_state": ["The learned potential PET-OMat, first guess at the structure, which DFT may not use (12 atoms): 14 s on 4 vCPUs (AMD EPYC).", "r²SCAN single point, 2 runs (12 atoms, 36 k-points, spin-polarised): 24 to 33 s each on 4 vCPUs (Intel Xeon).", "r²SCAN single point, 51 runs (spin-polarised): from 12 s (12 atoms, 120 k-points, light settings) to 2.4 min (12 atoms, 280 k-points) on 16 vCPUs (Intel Xeon), summing to 27 min.", "r²SCAN relaxation, 15 runs (spin-polarised): from 23 s (12 atoms, 63 k-points, 4 steps) to 3.2 min (12 atoms, 120 k-points, 12 steps) on 16 vCPUs (Intel Xeon), summing to 21 min.", "r²SCAN single point with band energies, 3 runs (12 atoms, 280 k-points, spin-polarised): from 90 s (bands at 26 k-points) to 1.9 min (bands at 31 k-points) on 16 vCPUs (Intel Xeon), summing to 5.3 min.", "Together these used 14 vCPU-hours."]}}